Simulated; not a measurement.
{"formula": "KTcF6", "space_group": "Fm-3m", "property": "magnetic ground state among collinear orders", "method": {"name": "r²SCAN", "program": "dft", "known_error": "On insulators without a U in our tests, it told rightly whether a magnet has a net moment or is an antiferromagnet in 124 of 135, missed measured ordered moments by 0.4 μB on average, and gave an order to 9 of 22 that really have none. Its competing phases and elements may have used any of our builds. Put on one zero, their energies agreed within 0.13 meV per atom in nine of ten, but about one magnetic run in fifty ended in another state."}, "notes": ["The moments are spins alone, and a site's is that within a sphere whose radius is about 0.4 of its atom's shortest bond. That holds only a third to three quarters of a 4d or 5d ion's spin."], "caution": "Some of these results are doubtful; see the notes after them.", "structure": {"cell": {"a": 9.028}, "sites": [["K", "4a", 0, 0, 0], ["Tc", "4b", 0.5, 0.5, 0.5], ["F", "24e", 0.2923, 0, 0]], "relaxed_in": "r²SCAN", "starting_structure": "a calculated one from the Open Quantum Materials Database"}, "values": {"magnetic_order": "ferromagnetic", "kind_of_order_is_decided_in_this_method": false, "net_moment_μB_per_formula_unit": 2.0, "magnetisation_T": 0.13, "site_moments_μB": {"Tc": 1.1, "F": 0.05}, "list_of_orders_from_another_structure_or_filling": [{"order": "parallel spins", "energy_meV_per_magnetic_atom": 0}, {"order": "spins opposed in 2/3 of the Tc–Tc pairs at 6.34 Å and 1/3 at 6.42 Å", "energy_meV_per_magnetic_atom": 0.2}, {"order": "spins opposed in 2/3 of the Tc–Tc pairs at 6.34 Å and 2/3 at 6.42 Å", "energy_meV_per_magnetic_atom": 0.3}, {"order": "spins opposed in none of the Tc–Tc pairs at 6.34 Å and all at 6.42 Å", "energy_meV_per_magnetic_atom": 0.3}]}, "ground_state": {"method": "r²SCAN", "program": "dft", "energy_above_hull_meV_per_atom": 25}, "notes_on_the_results": {"notes": ["By their coarse meshes of k-points, the list's energies can be several meV off.", "The runs in the list of orders had another structure, spin state or filling of the orbitals than the ground state, so their energies don't measure the coupling of its spins.", "The lowest orders that were compared lie within 1 meV per magnetic atom of each other, so in this method the crystal would order only below about 10 K, if at all, unless other pairs of spins couple more strongly.", "The crystal lies 25 meV per atom above another structure of this formula, one from our own calculations in space group R-3.", "The magnetic order is undecided, since the lowest states are too close to rank with confidence. One of them has opposed spins and no net moment, and the values are for another.", "This is the lowest state found from 13 collinear starts. The list's distances and energies, per Tc, are from rougher runs with fewer k-points, on one structure close to the final one. With the two compared states relaxed and with the full k-points, the best other state lies 0.1 meV per Tc higher. In the rougher runs, an opposed order at +0.3 meV per Tc has a gap in r²SCAN that is 0.06 eV wider than parallel spins'.", "Parallel spins gain 119 meV per Tc on leaving the crystal's symmetry, under which the electrons share a degenerate level's orbitals equally. That comes from filling some of those orbitals rather than others, together with the distortion, and mostly from the filling if the atoms hardly move.", "A distortion to a lower symmetry strains the crystal by up to 1.2% and shifts atoms by up to 0.01 Å, which is averaged out in the structure that is given.", "Without a U, the gap in r²SCAN of a compound with moments on an open d shell can be several times too narrow."]}}